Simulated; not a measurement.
{"formula": "Sr2BiGaO5", "space_group": "Cmc2_1", "property": "relaxed structure and formation energy", "method": {"name": "r²SCAN", "program": "dft", "known_error": "On oxides and halides in our tests, it missed measured formation enthalpies by 0.07 eV per atom and volumes by 1% on average. Its competing phases and elements may have used any of our builds. Put on one zero, their energies agreed within 0.13 meV per atom in nine of ten, but about one magnetic run in fifty ended in another state."}, "notes": ["A learned potential took the relaxation's first steps, and DFT finished it. No distortion of lower symmetry was looked for, except any that an order of spins or orbitals brings, so the crystal may be unstable against one.", "The values with spin–orbit coupling rest on a further run, with no atom moved. All the others leave it out. In our tests on four compounds of Pb, formation energies lay 0.12 eV per atom below measured enthalpies on average without the coupling, and 0.03 below with it.", "The hull is built from a list of measured and predicted phases of these elements, in the same method. Most of those were relaxed by a learned potential and then loosely by DFT, which in a few left the potential's cell as it was.", "Without spin–orbit coupling, which lowers free atoms of Tl, Pb, Bi and Po, the cohesive energy is too high.", "A label such as Sr1 counts that element's sites, in the structure's order.", "Our list of phases has no other structure of this formula, so none was compared.", "With spin–orbit coupling a gap in r²SCAN is usually too narrow, so it needn't be nearer the real one than the gap without."], "values": {"formation_energy_eV_per_atom": -2.259, "energy_above_hull_meV_per_atom": 105, "cohesive_energy_eV_per_atom": 4.8, "band_gap_eV": 2.41, "gap_is_direct": false, "least_direct_gap_eV": 2.61, "density_g_per_cm3": 6.46, "volume_Å3_per_atom": 15.25, "magnetic_order": "none", "formation_energy_with_spin_orbit_eV_per_atom": -2.21, "band_gap_with_spin_orbit_eV": 2.16, "least_direct_gap_with_spin_orbit_eV": 2.36, "dimensions_of_bonding": 3, "is_polar": true, "nearest_neighbours_Å": {"Ga–O": 1.83, "Bi–O": 2.18, "Sr–O": 2.44}, "neighbours": {"Sr1": "8 O (7 at 2.55 to 2.68 and 1 at 3.24 Å) and 2 Ga at 3.23 Å [1 more O at 3.64 Å]", "Sr2": "7 O at 2.44 to 2.80 Å [1 more O at 3.42 Å]", "Bi": "5 O (1 at 2.18, 2 at 2.29 and 2 at 2.50 Å) [distorted BiO₅ square pyramid]", "Ga": "4 O (1 at 1.83, 1 at 1.88 and 2 at 1.91 Å) [GaO₄, with angles of 94, 107, 110 and 125°]", "O1": "2 Ga at 1.91 Å (125° apart) and 2 Sr at 2.68 and 2.80 Å", "O2": "2 Bi at 2.29 Å (95° apart) and 3 Sr (2 at 2.67 and 1 at 3.24 Å)", "O3": "1 Ga at 1.88 Å, 2 Bi at 2.50 Å and 2 Sr at 2.63 Å", "O4": "1 Bi at 2.18 Å and 4 Sr (2 at 2.55 and 2 at 2.65 Å)", "O5": "1 Ga at 1.83 Å and 4 Sr (2 at 2.44 and 2 at 2.63 Å)"}, "shortest_distances_of_other_pairs_Å": {"Sr–Sr": 3.37, "Bi–Bi": 3.37, "Ga–Ga": 3.37, "Bi–Ga": 3.4, "Sr–Bi": 3.42}, "lowest_mixture_of_other_formulas": [{"formula": "Sr2Bi2O5", "space_group": "Pnma", "share_of_atoms": 0.4, "formation_energy_eV_per_atom": -2.13, "structure_is_from": "the Materials Project"}, {"formula": "Sr3Ga4O9", "space_group": "P-1", "share_of_atoms": 0.356, "formation_energy_eV_per_atom": -2.548, "structure_is_from": "the Materials Project"}, {"formula": "Sr3BiGaO6", "space_group": "P2_1/c", "share_of_atoms": 0.244, "formation_energy_eV_per_atom": -2.481, "structure_is_by_analogy": true}], "energy_above_that_mixture_meV_per_atom": 105}, "structure": {"cell": {"a": 3.373, "b": 16.669, "c": 9.763}, "sites": [["Sr", "4a", 0, 0.0988, 0], ["Sr", "4a", 0, 0.1102, 0.3818], ["Bi", "4a", 0, 0.2252, 0.6716], ["Ga", "4a", 0, 0.4487, 0.2302], ["O", "4a", 0, 0.0391, 0.6419], ["O", "4a", 0, 0.293, 0.0156], ["O", "4a", 0, 0.3473, 0.3149], ["O", "4a", 0, 0.356, 0.6802], ["O", "4a", 0, 0.4957, 0.8923]], "relaxed_in": "r²SCAN", "before_relaxation": {"source": "a calculated one from the Alexandria database", "space_group": "Cmc2_1", "cell": {"a": 3.403, "b": 16.819, "c": 9.919}, "sites": [["Sr", "4a", 0, 0.0991, 0], ["Sr", "4a", 0, 0.11, 0.3794], ["Bi", "4a", 0, 0.2236, 0.669], ["Ga", "4a", 0, 0.448, 0.2296], ["O", "4a", 0, 0.0391, 0.6398], ["O", "4a", 0, 0.2959, 0.0135], ["O", "4a", 0, 0.3458, 0.3136], ["O", "4a", 0, 0.3555, 0.6784], ["O", "4a", 0, 0.4964, 0.8909]]}}, "notes_on_the_results": {"notes": ["Through its 8 O, Sr1 shares faces with 3 Sr, edges with 1 Sr, 3 Bi and 2 Ga, and corners with 6 Sr, 2 Bi and 2 Ga. Through its 7 O, Sr2 shares faces with 3 Sr, edges with 1 Sr and 1 Bi, and corners with 6 Sr, 4 Bi and 4 Ga. Through its 5 O, Bi shares edges with 4 Sr and 2 Bi, and corners with 6 Sr and 2 Ga. Through its 4 O, Ga shares edges with 2 Sr, and corners with 6 Sr, 2 Bi and 2 Ga (Ga–O–Ga 125°).", "The formation energy is relative to fcc Sr (ferromagnetic in r²SCAN, unlike the real metal; the moments lower that metal by about 8 meV per Sr atom), rhombohedral Bi, α-Ga and O₂ molecules.", "No moments survive from a start with parallel spins.", "The band gap is indirect, from a point near k = (0.31, 0, 0) to the zone-boundary point k = (0, 1, 0). The least direct gap lies at the zone-boundary point k = (0, 1, 0). Here k is in the reciprocal axes of the conventional cell.", "Without spin–orbit coupling, a wide gap in r²SCAN of an oxide of Bi is typically within about 10% of the measured edge of absorption."]}, "run_times": {"relaxation_and_ground_state": ["The learned potential PET-MAD, first guess at the structure, which DFT may not use (18 atoms): 12 s on 4 vCPUs (Intel Xeon).", "r²SCAN single point, 3 runs (18 atoms): from 14 s (20 k-points) to 34 s (160 k-points) on 4 vCPUs (AMD EPYC), summing to 77 s.", "r²SCAN relaxation (18 atoms, 40 k-points, 8 steps): 37 s on 4 vCPUs (AMD EPYC).", "r²SCAN single point with band energies (18 atoms, 40 k-points, bands at 69 k-points): 16 s on 16 vCPUs (AMD EPYC).", "r²SCAN single point with band energies (18 atoms, 40 k-points, bands at 11 k-points): 17 s on 4 vCPUs (AMD EPYC).", "r²SCAN+SOC single point with band energies, 2 runs (18 atoms, 20 k-points): 18 s (bands at 12 k-points) and 27 s (with a search for the band edges over many further k-points) on 16 vCPUs (AMD EPYC).", "Together these used 26 vCPU-minutes."]}}